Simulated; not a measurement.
{"material": "amorphous Fe₆₄B₂₇Hf₉", "nominal_atomic_percent": {"B": 27.0, "Fe": 64.0, "Hf": 9.0}, "how_its_cells_were_made": "The learned potential PET-OMat-S 1.0 cooled 4 melts of about 100 atoms (starting temperature 3000 to 3900 K) at 83 to 110 K/ps, with its pressure corrected to DFT's, to 45% of their starting temperature, and then to 300 K in a few ps. VASP, in r²SCAN at one k-point, with collinear spin from a ferromagnetic start, then relaxed each glass's atoms and volume at 0 K. So fast a quench leaves more disorder than a real glass has, and the composition may really crystallise or unmix.", "cell": "Number 1 of 4. One cell's values scatter about the glass's.", "atoms_in_the_cell": {"B": 26, "Fe": 62, "Hf": 9}, "structure": {"method": "A learned potential's quench, relaxed in r²SCAN by VASP.", "cubic_cell_side_angstrom": 10.2, "positions_angstrom": {"B": [[1.57, 5.19, 1.15], [1.81, 9.29, 7.99], [7.17, 7.81, 7.29], [1.53, 2.23, 0.17], [4.44, 4.27, 2.03], [9.17, 1.2, 8.37], [5.02, 1.28, 9.13], [1.1, 3.83, 5.77], [7.99, 1.88, 7.36], [3.47, 6.48, 9.06], [2.64, 5.16, 9.81], [4.1, 8.82, 5.41], [4.37, 7.41, 0.09], [9.67, 5.92, 4.23], [7.61, 2.93, 4.29], [1.48, 9.35, 9.8], [6.96, 5.96, 1.95], [9.31, 7.37, 10.06], [3.13, 6.64, 3.35], [7.17, 8.61, 5.77], [0.32, 1.61, 3.03], [7.45, 9.88, 0.6], [6.01, 2.62, 9.55], [4.39, 0.68, 2.01], [9.71, 5.75, 9.46], [7.8, 1.11, 3.81]], "Fe": [[1.83, 2.2, 4.41], [3.67, 0.17, 3.91], [7.58, 6.23, 10.12], [5.83, 2.97, 7.49], [8.12, 8.11, 1.5], [4.66, 8.0, 3.57], [2.5, 1.59, 2.25], [8.98, 6.92, 7.96], [0.81, 0.51, 1.09], [9.61, 5.08, 6.25], [1.98, 2.17, 6.73], [9.54, 2.04, 0.13], [0.27, 8.39, 1.33], [4.91, 2.39, 1.04], [1.29, 6.97, 9.95], [5.78, 7.54, 1.39], [1.39, 5.99, 4.94], [7.72, 5.13, 4.03], [4.46, 5.31, 7.36], [3.35, 0.47, 8.05], [0.7, 3.23, 1.85], [5.44, 7.25, 8.53], [6.88, 5.6, 7.37], [5.3, 9.63, 10.17], [9.99, 3.85, 4.17], [3.24, 3.89, 5.79], [1.0, 0.94, 8.59], [4.35, 1.61, 5.77], [7.18, 0.91, 9.07], [7.07, 7.58, 3.65], [5.89, 9.73, 4.72], [4.07, 2.94, 3.51], [5.24, 5.73, 3.18], [8.69, 2.66, 2.58], [2.33, 8.2, 4.48], [9.38, 9.67, 9.7], [6.54, 3.85, 2.36], [8.3, 9.76, 7.16], [3.15, 0.87, 0.11], [7.42, 8.44, 9.24], [0.01, 3.07, 7.69], [3.44, 6.12, 1.39], [8.36, 6.98, 5.63], [1.25, 6.65, 2.6], [2.91, 3.64, 0.95], [3.19, 7.78, 7.02], [0.79, 4.14, 9.75], [2.45, 4.59, 3.18], [6.12, 9.75, 2.33], [3.74, 6.1, 5.21], [6.88, 1.45, 5.67], [3.24, 8.56, 9.19], [8.44, 9.54, 4.54], [7.23, 1.68, 1.06], [5.67, 7.2, 5.8], [5.69, 3.94, 5.09], [7.86, 3.62, 6.26], [0.98, 9.97, 3.68], [2.28, 10.15, 5.98], [8.91, 0.16, 2.27], [9.74, 7.88, 3.61], [5.93, 1.71, 3.42]], "Hf": [[2.93, 8.86, 1.7], [9.34, 5.44, 1.68], [9.69, 1.47, 5.59], [1.65, 5.51, 7.57], [5.54, 9.65, 7.36], [0.31, 8.42, 6.26], [8.1, 3.82, 9.09], [5.33, 4.97, 10.07], [3.33, 3.02, 8.66]]}}, "density": {"method": "The volume that VASP's r²SCAN gave after the learned potential's quench.", "known_error": "Against 31 measured amorphous metals it was 3% high on average, and its root-mean-square error in a change was 9%.", "g_per_cm3": 8.37}}